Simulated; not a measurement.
{"property": "hyperfine couplings of a paramagnetic defect, as ESR and ENDOR would see them", "host": "α-quartz SiO₂", "formula": "SiO2", "defect": "B on a site of Si next to an interstitial Na", "symbol": "B_Si–Na_i", "charge": 1, "spin_S": "1/2", "method": "Every coupling is calculated by DFT, and not measured, in the plane-wave PAW program VASP 6.6.1 (a patched build), with the tensors as in Szász, Hornos, Marsman and Gali (Phys. Rev. B 88, 075202). Each is under its method's name: the screened hybrid HSE06; DD-PBE0, an unscreened hybrid with a share of 1/ε∞ = 0.417 of exact exchange (with ε∞ from r²SCAN in our DFT code); the meta-GGA r²SCAN; or the GGA PBEsol. With less exact exchange a trapped carrier tends to spread further. The cell has 144 sites, on r²SCAN's lattice from our DFT code, with the Γ point alone, a cutoff of 400 eV and the PAW files B, Na_pv, O and Si_GW. The starting structure and the spin came from an earlier search over sites, shapes and spins, in r²SCAN and HSE06 in our DFT code. HSE06 relaxed it at that spin, aiming at forces under 0.05 eV/Å. Each method was then made self-consistent at that one structure and spin, from HSE06's orbitals. The contact term includes VASP's perturbative term for the core's polarisation at B and O, which VASP finds with a GGA's potential in every method. It leaves out the frozen core's polarisation at Na and Si. The calculation is scalar-relativistic, with no spin–orbit coupling, and so has no g shift and no orbital term. It has no vibrations either. Nuclear spins, moments and abundances are from EasySpin's table, after Stone (IAEA INDC(NDS)-0658 and 0650).", "lab_check": "For nuclei other than transition-metal guests' own, the method passed its check against 73 measured couplings of 45 centres: HSE06's median error in a coupling's size was 7%, with 65 within 30%. DD-PBE0's was 7%, r²SCAN's 10% and PBEsol's 19%. HSE06's median error in 16 measured quadrupole couplings' sizes was 8%, and 58 of 71 centres had the point group of their source's model. Signs weren't checked, and many of the measured values were read from abstracts or from others' tables. Another 8 measured centres have no finished calculation.", "known_error": "In tests in HSE06 on a few centres, the largest coupling of the atom with the most spin changed by up to 7% in a cell twice as large (5 centres, in SiC, AlN, Si₃N₄ and HfO₂), by up to 3% with a higher cutoff and finer grids (9 centres), and by under 1% when relaxed further (10). In the first two of those tests, weaker couplings changed by up to 11% and 6%. All of those were at the Γ point. For five more centres in smaller cells of InGaZnO₄, In₂O₃ and ZnO, three of them at a mean-value point, the higher cutoff and finer grids changed none by over 4%. In narrower gaps the spin reaches further, and the errors are larger: for Se⁺ in Si, in PBEsol, 512 sites on a mesh changed the nearest Si's coupling by about 20%, and a weaker one by over a factor of two. Each PAW file was tested on a few small radicals or free ions, against all-electron X2C in PySCF in the same functional, with the coupling's operator by our own code. Each isotope below has VASP's error in a for the worst test with s-like spin, and for the worst with pure p or d spin, whose a comes from polarisation alone, where there was such a test. Those errors are percentages of the all-electron HSE06 value, and a positive one lies on the side away from zero. With p or d spin, much of r²SCAN's and PBEsol's difference from HSE06 in a is this error in the core's treatment, so b and the atoms' spins compare the functionals more fairly. The field gradients weren't tested in that way. Quadrupole couplings of B, Zn, Ga, Ge and In may be somewhat off. Searching 61 defects again, with three times the random moves, found a lower state at 7 of their 183 stable charges (4%).", "definitions": "Couplings are for H = S·A·I, with the state's whole spin S, and include the sign of the isotope's magnetic moment. The isotropic part a is the contact term. The axial part b is half of the dipolar principal value of largest size, so an axial tensor has a + 2b along its axis and a − b across it. At g = 2, 28.0 MHz splits a line by 1 mT. Vzz is the electric field gradient's principal value of largest size, and η is |Vxx − Vyy|/|Vzz|. In the methods other than HSE06, b and Vzz are from the principal values whose axes lie nearest to HSE06's. An atom's spin is the net spin, in electrons, of all the space that is nearer to it than to any other atom, so a vacancy's is shared among its neighbours. The parts by angular momentum are those within its PAW sphere, which misses much of a diffuse orbital and can take in some of a neighbour's. Places are in Å from the defect's middle. They and the axes are in the Cartesian frame of the primitive cell below. A small v is a vacancy.", "notes": ["Its relaxation ended with a force of 0.07 eV/Å."], "structure_in_HSE06": {"in_words": "One Na lies between the sites, with 6 O at 2.20 to 2.62 Å, 1 B at 2.82 Å and 1 Si at 2.84 Å. One B lies 0.83 Å from a 4-fold site of Si, with 3 O at 1.35 to 1.39 Å. Those two atoms are 2.82 Å apart.", "atoms_as_element_x_y_z_spin": ["Na -1.37 -0.23 0.26 0.00", "B 1.37 0.23 -0.26 0.00", "O 1.99 0.41 -1.45 0.00", "O 1.65 -0.79 0.58 0.02", "O 0.37 1.12 0.12 0.00", "O -3.42 -1.04 0.60 0.00", "O -0.30 -1.42 -1.33 0.91"]}, "spin_on_all_atoms_by_element": {"HSE06": {"B": 0.0, "Na": 0.0, "O": 1.01, "Si": -0.01}, "DD-PBE0": {"B": 0.0, "Na": 0.0, "O": 1.01, "Si": -0.01}, "r²SCAN": {"B": 0.0, "Na": 0.0, "O": 1.01, "Si": -0.01}, "PBEsol": {"B": 0.0, "Na": 0.0, "O": 1.01, "Si": -0.01}}, "isotopes": {"²³Na": {"I": "3/2", "γ/2π_MHz/T": 11.269, "Q_barn": 0.104, "natural_abundance_percent": 100.0, "tests_on_radicals": {"with s-like spin": {"all_electron_a_in_HSE06_MHz": 877, "VASP's_error_percent": {"HSE06": -3, "r²SCAN": -13, "PBEsol": -3}}}}, "¹¹B": {"I": "3/2", "γ/2π_MHz/T": 13.663, "Q_barn": 0.04059, "natural_abundance_percent": 80.1, "tests_on_radicals": {"with s-like spin": {"all_electron_a_in_HSE06_MHz": 375, "VASP's_error_percent": {"HSE06": 1, "r²SCAN": 2, "PBEsol": 4}}, "with pure p spin": {"all_electron_a_in_HSE06_MHz": -22.0, "VASP's_error_percent": {"HSE06": 99, "r²SCAN": -81, "PBEsol": 5}}, "VASP's_error_in_b_in_HSE06_percent": 2}}, "¹⁷O": {"I": "5/2", "γ/2π_MHz/T": -5.774, "Q_barn": -0.0256, "natural_abundance_percent": 0.038, "tests_on_radicals": {"with s-like spin": {"all_electron_a_in_HSE06_MHz": -275, "VASP's_error_percent": {"HSE06": 3, "r²SCAN": 15, "PBEsol": 6}}, "with pure p spin": {"all_electron_a_in_HSE06_MHz": -58.8, "VASP's_error_percent": {"HSE06": 5, "r²SCAN": 69, "PBEsol": 19}}, "VASP's_error_in_b_in_HSE06_percent": 2}}, "²⁹Si": {"I": "1/2", "γ/2π_MHz/T": -8.465, "natural_abundance_percent": 4.6832, "tests_on_radicals": {"with s-like spin": {"all_electron_a_in_HSE06_MHz": -416, "VASP's_error_percent": {"HSE06": 1, "r²SCAN": -5, "PBEsol": 2}}, "with pure p spin": {"all_electron_a_in_HSE06_MHz": -145, "VASP's_error_percent": {"HSE06": 3, "r²SCAN": -15, "PBEsol": 8}}, "VASP's_error_in_b_in_HSE06_percent": -1}}}, "about_the_shells": "No symmetry was imposed on the runs. The approximate point group has those of the crystal's operations that keep the nearby atoms within 0.07 Å (0.2 Å in a flexible network, if its bonds match), and the main spins and their couplings within 15%, in HSE06 or on a mesh if one was run. Spins and tensors are averaged over it, since the supercell and its k-point often have less symmetry than the defect. Where they split like nuclei by more than that, the group found is too low. A shell is the nuclei of one element that lie about as far from the defect's middle and whose principal values match within about 5% of the largest, by symmetry or by chance. Its values are their mean, and its place, neighbours and axis are those of one of them. Only the defect's own atoms, those with the most spin and the most strongly coupled are given, and none that lies nearly as close to the defect's image in the next cell. The values are for one frozen structure, whose spin can be gathered on fewer atoms than ESR finds. A real centre that hops or tunnels between like distortions shows their average, and one on another of the host's sites may differ.", "approximate_point_group": "C1", "shells": [{"nucleus": "²³Na", "count": 1, "role": "the defect's own", "place_Å": "-1.37 -0.23 0.26", "from_the_nearest_atom_with_the_most_spin_Å": 2.26, "neighbours": "6 O at 2.20 to 2.62 Å", "spin_on_each_atom": {"HSE06": -0.001, "DD-PBE0": -0.001, "r²SCAN": -0.002, "PBEsol": -0.001}, "spin_in_its_sphere_in_HSE06": {"s": -0.001, "p": -0.001}, "isotropic_a_MHz": {"HSE06": -4.8, "DD-PBE0": -4.9, "r²SCAN": -4.88, "PBEsol": -4.67}, "axial_b_MHz": {"HSE06": 0.97, "DD-PBE0": 0.97, "r²SCAN": 0.81, "PBEsol": 0.86}, "principal_values_in_HSE06_MHz": [-6.09, -5.46, -2.86], "axis_of_b_in_HSE06": "-0.46 0.49 0.74", "quadrupole_coupling_eQVzz/h_MHz": {"HSE06": -4.25, "DD-PBE0": -4.24, "r²SCAN": -4.06, "PBEsol": -3.79}, "η_in_HSE06": 0.82}, {"nucleus": "¹¹B", "count": 1, "role": "the defect's own", "place_Å": "1.37 0.23 -0.26", "from_the_nearest_atom_with_the_most_spin_Å": 2.57, "neighbours": "3 O at 1.35 to 1.39 Å", "spin_on_each_atom": {"HSE06": -0.002, "DD-PBE0": -0.002, "r²SCAN": -0.002, "PBEsol": -0.002}, "spin_in_its_sphere_in_HSE06": {"p": -0.001}, "isotropic_a_MHz": {"HSE06": -0.37, "DD-PBE0": -0.28, "r²SCAN": -0.56, "PBEsol": -0.71}, "core's_part_of_a_in_HSE06_MHz": 0.1, "axial_b_MHz": {"HSE06": 1.13, "DD-PBE0": 1.2, "r²SCAN": 1.07, "PBEsol": 0.9}, "principal_values_in_HSE06_MHz": [1.9, -1.75, -1.25], "axis_of_b_in_HSE06": "0.62 0.69 0.37", "quadrupole_coupling_eQVzz/h_MHz": {"HSE06": 3.38, "DD-PBE0": 3.54, "r²SCAN": 3.39, "PBEsol": 3.07}, "η_in_HSE06": 0.25}, {"nucleus": "¹⁷O", "count": 1, "role": "the one with the most spin in HSE06", "place_Å": "-0.30 -1.42 -1.33", "neighbours": "1 Si at 1.67 Å and 1 Na at 2.26 Å", "spin_on_each_atom": {"HSE06": 0.907, "DD-PBE0": 0.941, "r²SCAN": 0.863, "PBEsol": 0.759}, "spin_in_its_sphere_in_HSE06": {"s": 0.012, "p": 0.71}, "isotropic_a_MHz": {"HSE06": -43.0, "DD-PBE0": -54.1, "r²SCAN": -94.5, "PBEsol": -23.3}, "core's_part_of_a_in_HSE06_MHz": 111, "axial_b_MHz": {"HSE06": -133, "DD-PBE0": -137, "r²SCAN": -128, "PBEsol": -111}, "principal_values_in_HSE06_MHz": [-310, 90.8, 89.6], "axis_of_b_in_HSE06": "0.56 -0.48 0.68", "quadrupole_coupling_eQVzz/h_MHz": {"HSE06": -15.4, "DD-PBE0": -15.9, "r²SCAN": -14.6, "PBEsol": -12.3}, "η_in_HSE06": 0.48}, {"nucleus": "¹⁷O", "count": 1, "place_Å": "-1.21 -2.09 -3.55", "from_the_nearest_atom_with_the_most_spin_Å": 2.5, "neighbours": "2 Si at 1.60 to 1.62 Å", "spin_on_each_atom": {"HSE06": 0.059, "DD-PBE0": 0.04, "r²SCAN": 0.081, "PBEsol": 0.114}, "spin_in_its_sphere_in_HSE06": {"s": 0.003, "p": 0.053}, "isotropic_a_MHz": {"HSE06": -17.0, "DD-PBE0": -17.8, "r²SCAN": -20.9, "PBEsol": -12.6}, "core's_part_of_a_in_HSE06_MHz": 8.78, "axial_b_MHz": {"HSE06": -11.1, "DD-PBE0": -8.07, "r²SCAN": -14.8, "PBEsol": -19.2}, "principal_values_in_HSE06_MHz": [-39.2, -5.94, -5.81], "axis_of_b_in_HSE06": "0.03 0.63 0.77", "quadrupole_coupling_eQVzz/h_MHz": {"HSE06": -4.9, "DD-PBE0": -5.13, "r²SCAN": -4.47, "PBEsol": -4.13}, "η_in_HSE06": 0.16}, {"nucleus": "²⁹Si", "count": 1, "place_Å": "-0.22 -2.67 -2.43", "from_the_nearest_atom_with_the_most_spin_Å": 1.67, "neighbours": "4 O at 1.59 to 1.67 Å", "spin_on_each_atom": {"HSE06": -0.006, "DD-PBE0": -0.005, "r²SCAN": -0.01, "PBEsol": -0.009}, "spin_in_its_sphere_in_HSE06": {"s": -0.004, "p": -0.009}, "isotropic_a_MHz": {"HSE06": 34.5, "DD-PBE0": 35.9, "r²SCAN": 36.5, "PBEsol": 34.3}, "axial_b_MHz": {"HSE06": -0.79, "DD-PBE0": -0.68, "r²SCAN": -0.6, "PBEsol": -0.71}, "principal_values_in_HSE06_MHz": [35.3, 35.1, 32.9], "axis_of_b_in_HSE06": "-0.11 0.78 0.62"}, {"nucleus": "¹⁷O", "count": 1, "place_Å": "1.65 -0.79 0.58", "from_the_nearest_atom_with_the_most_spin_Å": 2.8, "neighbours": "1 B at 1.36 Å and 1 Si at 1.61 Å", "spin_on_each_atom": {"HSE06": 0.017, "DD-PBE0": 0.012, "r²SCAN": 0.025, "PBEsol": 0.036}, "spin_in_its_sphere_in_HSE06": {"p": 0.015}, "isotropic_a_MHz": {"HSE06": -2.69, "DD-PBE0": -2.94, "r²SCAN": -4.27, "PBEsol": -2.23}, "core's_part_of_a_in_HSE06_MHz": 2.5, "axial_b_MHz": {"HSE06": -3.39, "DD-PBE0": -2.62, "r²SCAN": -4.67, "PBEsol": -6.16}, "principal_values_in_HSE06_MHz": [-9.46, 0.71, 0.69], "axis_of_b_in_HSE06": "0.70 0.45 0.55", "quadrupole_coupling_eQVzz/h_MHz": {"HSE06": -6.28, "DD-PBE0": -6.43, "r²SCAN": -5.99, "PBEsol": -5.81}, "η_in_HSE06": 0.58}, {"nucleus": "²⁹Si", "count": 1, "place_Å": "-2.70 -2.25 -4.18", "from_the_nearest_atom_with_the_most_spin_Å": 3.82, "neighbours": "4 O at 1.61 to 1.62 Å", "spin_on_each_atom": {"HSE06": 0.001, "DD-PBE0": 0.001, "r²SCAN": 0.001, "PBEsol": 0.001}, "spin_in_its_sphere_in_HSE06": {"d": 0.001}, "isotropic_a_MHz": {"HSE06": 1.53, "DD-PBE0": 0.79, "r²SCAN": 3.25, "PBEsol": 4.87}, "axial_b_MHz": {"HSE06": -0.48, "DD-PBE0": -0.41, "r²SCAN": -0.5, "PBEsol": -0.55}, "principal_values_in_HSE06_MHz": [2.12, 1.9, 0.57], "axis_of_b_in_HSE06": "0.91 0.00 0.41"}], "agreement_between_methods": {"about": "Each is against HSE06. The overlap is 1 − Σ|s − s′|/Σ(|s| + |s′|) over all atoms, and is 1 where their spins are the same. The counts and the mean are over the shells above that have a principal value of 5 MHz or more in HSE06, and the mean is of the changes' sizes, in the principal value whose axis lies nearest to that of HSE06's largest.", "DD-PBE0": {"overlap_of_the_atoms'_spins": 0.97, "shells_with_the_same_sign_of_a": "5 of 5", "same_strongest_shell": true, "mean_change_in_the_largest_principal_value_percent": 8}, "r²SCAN": {"overlap_of_the_atoms'_spins": 0.95, "shells_with_the_same_sign_of_a": "5 of 5", "same_strongest_shell": true, "mean_change_in_the_largest_principal_value_percent": 19}, "PBEsol": {"overlap_of_the_atoms'_spins": 0.85, "shells_with_the_same_sign_of_a": "5 of 5", "same_strongest_shell": true, "mean_change_in_the_largest_principal_value_percent": 22}}, "host_crystal": {"space_group": "P3_221", "primitive_cell_Å": ["4.9192 0.0000 0.0000", "-2.4596 4.2602 0.0000", "0.0000 0.0000 5.4160"], "supercell_matrix": [[-2, 1, 0], [-2, -3, 0], [2, 1, 2]], "nearest_image_Å": 13}, "run_times": ["a rough start in PBEsol or PBEsol+U, an HSE06 relaxation, and the couplings in HSE06 and then in the three other methods, in VASP (145 atoms): 4,292 s on 16 vCPUs (AMD EPYC)."]}